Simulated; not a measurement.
{"formula": "CuInTe2", "space_group": "I-42d", "property": "the gap and the moments in a hybrid functional", "method": {"name": "a hybrid functional, starting from the crystal as relaxed in r²SCAN+rVV10", "program": "dft", "settings": {"hybrid": "B3LYP"}, "run_in": "B3LYP", "as_run": ["The DFT code calculated the crystal as relaxed in r²SCAN+rVV10, with no atom moved, in B3LYP, which has 20% exact exchange at every range, with parameters fitted to molecules."], "in_general": "Bands and any moments are made self-consistent in the hybrid from the ground state's magnetic order, with atoms held and without spin–orbit coupling. The less a crystal screens, the more exact exchange it needs. In our tests against 125 nonmagnetic solids' measured gaps, HSE06 was mostly nearer where PBE0 gave under 5 eV, which averaged 0.5 too wide. PBE0 was nearer above. Beyond 6.5 eV both fell short. The DFT code gives the levels and the moments, and our own scripts find the band edges among them.", "caveats": ["Spin–orbit coupling, which is left out, may narrow this gap. In our tests on 257 tellurides, pooled over methods from PBE and r²SCAN to hybrids and G₀W₀, it took 0.2 eV off the gap in the median, and up to 0.6."]}, "notes": ["The DFT code calculated the crystal as relaxed in r²SCAN+rVV10, with no atom moved, in B3LYP, which has 20% exact exchange at every range, with parameters fitted to molecules."], "values": {"band_gap_by_B3LYP_in_eV": 1.22}, "structure": {"cell": {"a": 6.199, "c": 12.415}, "sites": [["Cu", "4a", 0, 0, 0], ["In", "4b", 0, 0, 0.5], ["Te", "8d", 0.2156, 0.25, 0.125]], "relaxed_in": "r²SCAN+rVV10", "starting_structure": "a measured one from the Crystallography Open Database"}, "notes_on_the_results": {"notes": ["Band gap (B3LYP): 1.22 eV, direct, at Γ. Spin–orbit coupling, which is left out, may narrow this gap. In our tests on 257 tellurides, pooled over methods from PBE and r²SCAN to hybrids and G₀W₀, it took 0.2 eV off the gap in the median, and up to 0.6. r²SCAN+rVV10's own gap is 0.46 eV, and direct."]}, "run_times": {"this_calculation": ["B3LYP single point (8 atoms, 75 k-points): 59 s on 16 vCPUs (AMD EPYC).", "B3LYP single point with band energies (8 atoms, 75 k-points, bands at 1 k-point): 50 s on 16 vCPUs (Intel Xeon).", "Together these used 29 vCPU-minutes."]}}